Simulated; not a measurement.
{"formula": "ScTiZn6", "space_group": "P-6m2", "property": "electric field gradients and quadrupole couplings", "method": {"name": "r²SCAN", "program": "dft", "known_error": "In our tests on 74 crystals, 83 quadrupole couplings of various elements lay typically 10% from the measured ones, and within 25% four times in five, though small ones can be far off."}, "notes": ["The gradients are for atoms at rest. Vzz is the tensor's principal value of largest size. A coupling is the size of eQVzz/h, for the isotope's tabulated quadrupole moment Q (Stone, IAEA, INDC(NDS)-0833, 2021). A site's number counts its element's sites in the structure's order."], "caution": "Some of these results are doubtful; see the notes after them.", "structure": {"cell": {"a": 5.704, "c": 4.309}, "sites": [["Sc", "1a", 0, 0, 0], ["Ti", "1d", "1/3", "2/3", 0.5], ["Zn", "3j", 0.5023, 0.4977, 0], ["Zn", "3k", 0.8254, 0.1746, 0.5]], "relaxed_in": "r²SCAN", "starting_structure": "a calculated one from the Alexandria database"}, "values": {"sites": {"Sc": {"Vzz_1e21_V_per_m2": 1.39, "asymmetry": 0.0, "Vzz_axis": "along c", "isotope": "45Sc", "quadrupole_coupling_size_MHz": 7.37, "highest_NQR_line_MHz": 1.58}, "Ti": {"Vzz_1e21_V_per_m2": 2.02, "asymmetry": 0.0, "isotope": "49Ti", "quadrupole_coupling_size_MHz": 12.0, "highest_NQR_line_MHz": 2.58}, "Zn1": {"Vzz_1e21_V_per_m2": 3.14, "asymmetry": 0.19, "isotope": "67Zn", "quadrupole_coupling_size_MHz": 9.27, "highest_NQR_line_MHz": 2.76}, "Zn2": {"Vzz_1e21_V_per_m2": -3.98, "asymmetry": 0.94, "isotope": "67Zn", "quadrupole_coupling_size_MHz": 11.7, "highest_NQR_line_MHz": 3.14}}}, "ground_state": {"method": "r²SCAN", "program": "dft", "energy_above_hull_meV_per_atom": 39, "magnetic_order": "none"}, "notes_on_the_results": {"notes": ["At Ti, Zn1 and Zn2, a coarser mesh of k-points may change the gradient by up to a quarter, or by 0.04 × 10²¹ V/m² where it is small.", "Where the asymmetry is near 1, Vzz's sign and axis say little."]}, "run_times": {"this_property": ["r²SCAN single point with electric field gradients (8 atoms, 4,275 k-points): 20 s on 16 vCPUs (AMD EPYC).", "r²SCAN single point with electric field gradients (8 atoms, 1,815 k-points): 31 s on 4 vCPUs (AMD EPYC).", "Together these used 7.4 vCPU-minutes."]}}